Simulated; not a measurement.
{"formula": "Ba3Ca2Sb4", "space_group": "C2/m", "property": "optical response and colour of a metal", "method": {"name": "r²SCAN+rVV10", "program": "dft", "known_error": "In our tests on 21 metals, its reflectance near 633 nm missed the measured one by 4 percentage points in the median, but by 19 to 28 in copper, TiN and AuAl₂, and in an earlier test by 38 in VN."}, "notes": ["The spectrum is that of independent particles, without local fields or spin–orbit coupling. The free electrons' damping isn't calculated, but taken as 0.1 eV. The transitions between bands are smeared by 0.1 eV, and their lifetimes, which would smooth peaks and dips, are left out.", "A reflectance is a flat surface's at normal incidence, and the colour is that of its mirror reflection in daylight. They and ε are means over polarisations. The film is free-standing and has that mean ε, and the sunlight is AM1.5G. The sphere is far smaller than the wavelength, and a value for a range is a mean over photon energy."], "caution": "Some of these results are doubtful; see the notes after them.", "structure": {"cell": {"a": 18.138, "b": 5.242, "c": 7.673, "beta": 109.14}, "sites": [["Ba", "2a", 0, 0, 0], ["Ba", "4i", 0.1378, 0, 0.5683], ["Ca", "4i", 0.3298, 0, -0.0023], ["Sb", "4i", 0.2133, 0, 0.2121], ["Sb", "4i", 0.4982, 0, 0.3127]], "relaxed_in": "r²SCAN+rVV10", "starting_structure": "a calculated one from the Alexandria database"}, "values": {"unscreened_plasma_energy_of_free_electrons_eV": null, "polarisation_of_plasmon_and_onset": "none, as they are those of the mean ε", "lowest_plasmon_eV": null, "interband_onset_eV": null, "reflectance_percent": {"450 nm": 39, "550 nm": 40, "633 nm": 37, "650 nm": 36}, "permittivity_at_633_nm": {"ε1": 15, "ε2": 5.2}, "interband_ε2": {"0.5 eV": 0.71, "0.75 eV": 1.2, "1 eV": 1.1, "1.25 eV": 0.93, "1.5 eV": 1.1, "2 eV": 6.0, "3 eV": 11, "5 eV": 6.4}, "colour_CIELAB": {"L*": 69, "a*": -2, "b*": 0, "C*": 2}, "sunlight_absorbed_by_an_opaque_piece_percent": 67, "daylight_through_a_10_nm_film_percent": 37, "width_of_hyperbolic_range_eV": 0.0, "absorption_of_a_small_sphere_in_water_um2_per_um3": {"400 to 700 nm": 8.9, "700 to 1350 nm": 0.72}, "mean_interband_ε2_from_800_to_2500_nm": 1.0}, "ground_state": {"method": "r²SCAN+rVV10", "program": "dft", "energy_above_hull_meV_per_atom": 69, "magnetic_order": "none"}, "notes_on_the_results": {"notes": ["In this method it is a semimetal, whose few free carriers depend on how the Fermi level is smeared. Their plasma energy comes out about 0.5 eV (0.7 along c, 0.5 along b and 0.1 perpendicular to the bc plane), which is too rough to count as a value, and the plasmon gets none either.", "Up to 8 eV, the mean ε₂ of the transitions between bands has local peaks of 1.3 at 0.8 eV and 11 at 2.8 eV. It is already over 1 at 0.3 eV, the lowest energy that is looked at, so no onset is given. But it falls under 1 higher up. Counting only energies below 5 eV, it stays there longest from 1.09 eV, and that stretch ends at 1.41 eV.", "At 633 nm, depending on the polarisation, the reflectance runs from 33 to 42%, a contrast of 9 points.", "The absorption of a small sphere of it in water has no strong, clear peak between 0.5 and 5 eV, but rises to 76 μm² per μm³ by 5 eV. The sphere's plasmon needs ε₁ near −3.5 and a small ε₂.", "From 3.66 eV to 4.77 eV, ε₁ is negative for one polarisation and positive for another. But to count as hyperbolic it has to be larger in size than ε₂ in both, and no such range is 0.05 eV wide. Within that stretch it comes nearest at 4.31 eV, where ε is −1.5 + 8.8i at 6° from c and 1.4 + 8.9i along b.", "The remaining notes are on the crystal's structure and ground state.", "The ground state's bands, in r²SCAN+rVV10, touch or overlap only slightly, and that functional can close a real gap."]}, "run_times": {"this_property": ["r²SCAN+rVV10 single point with independent-particle optics (9 atoms, 120 k-points, 60-point k-mesh for the optics, 171 bands, k·p interpolation between the k-points): 1.8 min on 4 vCPUs (Intel Xeon)."]}}